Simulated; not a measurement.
{"formula": "ZrZn11Ga", "space_group": "C2/m", "property": "Bader charges", "method": {"name": "r²SCAN, with Bader's analysis of the density", "program": "our DFT code", "known_error": "In our tests on over 100 crystals, our DFT code's and VASP's mean charges of an element differed by 0.01 e in the median, and by about 0.3 e at most, in perchlorates, where our DFT code's match a calculation with all the electrons."}, "notes": ["Sites are numbered by element in the order of the structure's list, and are given only where an element's atoms differ by 0.05 e or more.", "A Bader charge is not an oxidation state: in a salt it's usually smaller, and in an alloy it also counts how the atoms share the space.", "Our own script averages the atoms' charges, and gives any maximum of the density on a bond between two like atoms of a non-metal or metalloid to those atoms.", "Electrons between the atoms, as in an electride, count as an atom's unless the density has a maximum there."], "structure": {"cell": {"a": 5.195, "b": 12.165, "c": 6.6, "beta": 113.24}, "sites": [["Zr", "2a", 0, 0, 0], ["Zn", "2d", 0, 0.5, 0.5], ["Zn", "4e", 0.25, 0.25, 0], ["Zn", "8j", 0.1013, 0.3932, 0.2113], ["Zn", "8j", 0.1831, 0.1774, 0.3511], ["Ga", "2c", 0, 0, 0.5]], "relaxed_in": "r²SCAN", "starting_structure": "a calculated one from the Alexandria database"}, "values": {"mean_charges_e": {"Zr": 1.4, "Zn": -0.11, "Ga": -0.24}, "charges_of_unlike_sites_e": {"Zn1": -0.12, "Zn2": -0.11, "Zn3": -0.14, "Zn4": -0.07}, "mean_basin_volumes_Å3": {"Zr": 16.8, "Zn": 14.5, "Ga": 15.8}}, "ground_state": {"method": "r²SCAN", "program": "our DFT code", "energy_above_hull_meV_per_atom": 38, "magnetic_order": "none"}, "run_times": {"this_property": ["Our DFT code, r²SCAN single point with Bader charges (13 atoms, 480 k-points): 20 s on 16 vCPUs (AMD EPYC)."]}}